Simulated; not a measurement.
{"formula": "YCrTeO6", "space_group": "P-31c", "property": "effective masses", "method": {"name": "r²SCAN+U without spin–orbit coupling or phonons, as the bare bands' conductivity masses, averaged over each edge's carriers at 300 K", "program": "The DFT code and BoltzTraP2 26.3.1"}, "notes": ["A carrier's mass is the harmonic mean over directions.", "The distance to the next band is the least at one k-point, among the states within 0.1 eV of the edge.", "The masses are averaged over magnetic domains.", "The moments are held in their order, which a real crystal may have lost at 300 K. Another order, even of nearly the same energy, can halve or double a heavy mass.", "These masses can depend strongly on the U, and with the same U two codes differed by a quarter in one of our tests. Real carriers in such a crystal may hop as small polarons, which are left out.", "The remaining notes are on the crystal's structure and ground state.", "In our tests on oxides, the gap in r²SCAN with a U missed measured ones by 0.5 eV on average, and was about as often too wide as too narrow.", "r²SCAN+U can choose the wrong magnetic order, or give one to a crystal that really has none."], "caution": "Some of these results are doubtful; see the notes after them.", "structure": {"cell": {"a": 5.121, "c": 9.728}, "sites": [["Y", "2b", 0, 0, 0], ["Cr", "2c", "1/3", "2/3", 0.25], ["Te", "2d", "2/3", "1/3", 0.25], ["O", "12i", 0.009, 0.3655, 0.6403]], "relaxed_in": "r²SCAN+U (U = 1 eV on Cr)", "starting_structure": "a calculated one from the Materials Project"}, "values": {"electron_mass_mₑ": 1.3, "electron_masses_by_direction_mₑ": {"in the ab plane": 1.2, "along c": 1.4}, "electron_density_of_states_mass_mₑ": 1.4, "effective_density_of_conduction_states_at_300_K_per_cm3": 4.3e+19, "distance_to_the_next_conduction_band_of_its_spin_eV": 0.0, "hole_mass_mₑ": 4.5, "hole_masses_by_direction_mₑ": {"in the ab plane": 4.1, "along c": 5.9}, "hole_density_of_states_mass_mₑ": 5.6, "effective_density_of_valence_states_at_300_K_per_cm3": 3.3e+20, "distance_to_the_next_valence_band_of_its_spin_eV": 0.0}, "ground_state": {"method": "r²SCAN+U", "program": "dft", "energy_above_hull_meV_per_atom": 0, "magnetic_order": "antiferromagnetic"}, "notes_on_the_results": {"notes": ["The magnetic cell is twice as large as the crystal's primitive cell. That folds the bands, so the next band can be the same one, brought from another wavevector.", "The remaining notes are on the crystal's structure and ground state.", "Learned potentials relaxed some other structures of this formula and put them higher, and DFT didn't calculate them, so one may still be lower."], "on_the_method": {"known_error": "We have no test on magnets or on bands as narrow as its holes', whose masses depend strongly on the functional and the U, and whose real carriers often hop as small polarons."}}, "run_times": {"this_property": ["r²SCAN+U single point with band energies, 5 runs (36 atoms, 128 k-points, spin-polarised): from 1.8 min (bands at 46 k-points) to 6.6 min (bands at 320 k-points) on 16 vCPUs, summing to 22 min.", "BoltzTraP2, band interpolation and Boltzmann transport (36 atoms, 20 bands, 425 irreducible k-points): 10 s on 4 vCPUs (Intel Xeon).", "Together these used 5.9 vCPU-hours."]}}